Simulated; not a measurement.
{"material": "ScSi on CdS(10-10)", "family": "semiconductors under one contact", "design": {"semiconductor": "CdS", "face": "(10-10)", "contact": "ScSi"}, "name": "ScSi on CdS(10-10)", "semiconductor": "CdS", "semiconductor_face": "(10-10)", "contact": "ScSi", "contact_structure": "CrB type", "contact_space_group": "Cmcm", "spin": "none, so any magnetic order is left out", "terminating_element": null, "segregated_element": null, "method": "Periodic cells of alternating semiconductor and contact, each with two interfaces and its own orientation of the contact, which takes the strain. The learned potential PET-MAD chose each cell's endings and arrangement. Our DFT code then relaxed all but the semiconductor's middle in r²SCAN (PAW, 480 eV). A barrier joins r²SCAN's Fermi level to the bulk's HSE06 band edges through the electrostatic potential in that middle, with spin–orbit coupling in the valence edge. It and the interface energy are means of the cell's two interfaces. The interface energy is against the bulk semiconductor and the strained contact, whose strain energy is the learned potential's, at the chemical potentials given, which are in the middle of any range that is left free, and against the pure element for any added atoms. That with no reservoir has each cell at the potentials that favour it least, of those that the two crystals allow. A relaxation has settled once its forces are under 0.12 eV/Å and the next step promises under 0.03 eV, or once they are under 0.35 eV/Å and two steps have gained under 0.03 eV.", "check_against_measurements": {"summary": "The calculated electron barriers were compared with 84 published values, for cleanly laid metals and a few silicides on 16 semiconductors, and their difference between two semiconductors under one contact was 0.42 eV off (root mean square), or 0.38 eV without two partly finished cases. Diamond, SiC, GaN and ZnO were then set aside, as their barriers had been 0.6 to 1.2 eV off in separate checks of changing the contact, and on the other eleven it was 0.30 eV off, against 0.58 eV for predicting none, with barriers that were 0.16 eV too low on average, and nearly 0.4 eV on ZnS, ZnTe and CdTe. The difference between two contacts on one III–V crystal was worse than predicting none, and so was that between two nitrides or other such compounds on Si or Ge. On Ge, counting a later comparison, six of the seven contacts that were calculated under 0.35 eV measure 0.49 to 0.60. The ordered alloys, InAs, GaSb, AlSb, AlP, BP, BAs, BeTe, CdSe, the polar faces of CdS, compound contacts on any of these but Si and Ge, hole barriers, interface energies and the effect of changing the face are unchecked.", "properties": {"electron barrier": {"bar": "missed, with an error in a change of 0.42 eV, against a bar of 0.40 and 1.50 for predicting no change, once two partly finished cases are counted", "least_change_taken_as_resolved": "0.45 eV"}}, "failed": {"a barrier's change between two contacts on one III–V crystal": "an error in a change of 0.22 eV, against a bar of 0.40 and 0.17 for predicting no change", "a barrier's change between two nitrides or other such compounds on Si or Ge": "an error in a change of 0.36 eV, against a bar of 0.40 and 0.26 for predicting no change"}}, "notes": ["every interface is clean and at 0 K; the search lets the outer 3 to 4 Å of each crystal mix, which for a reactive metal can take up most or all of the contact, as that may be only 11 Å thick", "the search is short and can miss the lowest arrangement, and the barriers have no image lowering or band bending", "the k-mesh is shifted to leave out the zone's centre, so states at a band's very edge aren't sampled; a negative barrier means that the Fermi level lies in the band, and its size is rough", "VASP supplied the band edges' small steps from the k-mesh to the true extrema, and the spin–orbit shift"], "caution": "Some of these results are doubtful; see the notes after them.", "electron_barrier_eV": -0.15, "hole_barrier_eV": 2.31, "hse06_band_gap_eV": 2.16, "interface_energy_J_per_m2": -2.01, "interface_energy_with_no_reservoir_J_per_m2": -0.06, "values_are": "means over the cells", "cells_without_a_result": 0, "barrier_standard_error_eV": 0.55, "barrier_standard_error_is": "from the difference between a cell's two interfaces", "chemical_potentials_against_the_elements_eV": {"Cd": -0.81, "S": -0.81, "Sc": -0.89, "Si": -0.89}, "cells": [{"contact_face": "(010)", "contact_strains_percent": [1.4, -4.7], "area_angstrom2": 56.5, "formula": "Cd28S34Sc26Si16", "electron_barrier_eV": -0.15, "hole_barrier_eV": 2.31, "interface_energy_J_per_m2": -2.01, "rough_electron_barriers_at_the_semiconductors_upper_and_lower_faces_from_the_field_in_its_middle_eV": [-0.7, 0.4], "k_mesh": [4, 4, 1], "largest_force_eV_per_angstrom": 0.096, "relaxation_settled": true, "thickest_mixed_layer_angstrom": 3.8, "contact_atoms": 42, "contact_atoms_over_3.6_angstrom_from_the_semiconductors": 24, "structure_from_the_learned_potential": {"lattice_angstrom": [[4.17, 6.778, 0.0], [-4.17, 6.778, 0.0], [1.46, -3.192, 40.685]], "species": ["Si", "Si", "Si", "Si", "Sc", "Sc", "Sc", "Sc", "Sc", "Sc", "Sc", "Sc", "S", "S", "S", "S", "S", "S", "S", "Cd", "Cd", "Sc", "Cd", "Cd", "S", "Cd", "Cd", "S", "Cd", "S", "Cd", "S", "Cd", "S", "Cd", "S", "Cd", "S", "Cd", "S", "Cd", "S", "Cd", "S", "Cd", "S", "Cd", "S", "Cd", "S", "Cd", "S", "Cd", "S", "Cd", "S", "Cd", "S", "Cd", "S", "Cd", "Cd", "S", "S", "S", "S", "Sc", "Cd", "Cd", "S", "S", "Cd", "Cd", "S", "S", "S", "Sc", "Sc", "Sc", "Sc", "Sc", "Sc", "Sc", "Sc", "Si", "Si", "Si", "Si", "Si", "Si", "Si", "Si", "Sc", "Sc", "Sc", "Sc", "Sc", "Sc", "Sc", "Sc", "Si", "Si", "Si", "Si"], "cartesian_positions_angstrom": [[-1.296, 10.272, -17.024], [-3.382, 6.885, -17.011], [1.831, 8.578, -16.999], [-0.25, 5.188, -17.0], [1.31, 11.121, -16.495], [-0.771, 7.728, -16.484], [0.268, 2.648, -16.481], [2.352, 6.033, -16.473], [-1.295, 10.262, -14.332], [1.821, 8.594, -14.128], [-3.385, 6.895, -14.123], [-0.247, 5.184, -14.123], [1.307, 11.135, -13.975], [0.286, 2.65, -13.946], [-0.79, 7.749, -13.943], [2.343, 6.029, -13.916], [1.518, 8.862, -11.601], [-3.272, 6.714, -11.597], [-0.151, 5.06, -11.496], [2.558, 4.588, -11.419], [-0.536, 7.41, -10.718], [-2.45, 4.46, -10.874], [2.997, 7.287, -10.228], [-1.664, 9.447, -9.421], [-2.197, 4.308, -8.241], [-1.987, 6.905, -7.921], [2.131, 6.65, -7.814], [2.005, 4.124, -7.506], [-0.238, 3.354, -6.617], [0.067, 0.824, -6.617], [0.126, 10.173, -6.585], [0.113, 7.612, -6.596], [0.0, 0.003, -4.214], [0.0, 11.004, -4.214], [0.0, 6.781, -4.214], [0.0, 4.226, -4.214], [2.085, 3.392, -3.01], [-2.085, 7.615, -3.01], [-2.085, 3.392, -3.01], [2.085, 7.615, -3.01], [-2.085, 6.781, -0.602], [-2.085, 4.226, -0.602], [2.085, 6.781, -0.602], [2.085, 4.226, -0.602], [0.0, 10.169, 0.602], [0.0, 7.615, 0.602], [0.0, 3.392, 0.602], [0.0, 0.837, 0.602], [0.0, 6.781, 3.01], [0.0, 4.226, 3.01], [0.0, 0.003, 3.01], [0.0, 11.004, 3.01], [-2.085, 3.392, 4.214], [2.085, 7.615, 4.214], [2.085, 3.392, 4.214], [-2.085, 7.615, 4.214], [2.044, 6.816, 6.601], [2.068, 4.26, 6.599], [-2.046, 6.771, 6.583], [-2.08, 4.219, 6.628], [-0.03, 10.125, 7.666], [0.014, 3.397, 7.771], [-0.015, 7.611, 7.9], [0.016, 0.808, 7.886], [-0.051, 11.016, 10.117], [0.112, 4.322, 10.137], [4.138, 6.723, 10.213], [0.013, 6.883, 10.348], [-2.011, 3.532, 11.153], [2.22, 7.727, 11.408], [-2.24, 6.94, 11.604], [2.15, 3.798, 11.677], [1.174, 1.996, 13.463], [-1.845, 3.651, 13.871], [3.341, 5.43, 13.994], [0.055, 7.143, 14.019], [2.554, 7.808, 14.234], [-2.446, 6.09, 14.271], [0.766, 4.7, 14.382], [-0.232, 9.755, 14.393], [1.199, 2.0, 16.47], [-1.902, 3.686, 16.508], [3.288, 5.391, 16.553], [0.144, 7.095, 16.558], [2.759, 7.932, 17.043], [-2.444, 6.229, 17.05], [0.687, 4.544, 17.069], [-0.354, 9.637, 17.078], [-0.887, 5.386, 18.672], [1.216, 8.781, 18.673], [2.247, 3.695, 18.677], [0.162, 0.308, 18.65], [0.685, 11.321, 19.317], [-1.409, 7.933, 19.301], [-0.353, 2.845, 19.298], [1.724, 6.238, 19.316], [-0.88, 5.388, 21.428], [1.207, 8.777, 21.43], [2.25, 3.693, 21.434], [0.164, 0.305, 21.424], [0.683, 11.319, 22.077], [-1.402, 7.931, 22.062], [-0.353, 2.846, 22.07], [1.734, 6.233, 22.064]]}, "structure_relaxed_in_r2scan": {"lattice_angstrom": [[4.17, 6.778, 0.0], [-4.17, 6.778, 0.0], [1.459, -3.179, 40.683]], "species": ["Si", "Si", "Si", "Si", "Sc", "Sc", "Sc", "Sc", "Sc", "Sc", "Sc", "Sc", "S", "S", "S", "S", "S", "S", "S", "Cd", "Cd", "Sc", "Cd", "Cd", "S", "Cd", "Cd", "S", "Cd", "S", "Cd", "S", "Cd", "S", "Cd", "S", "Cd", "S", "Cd", "S", "Cd", "S", "Cd", "S", "Cd", "S", "Cd", "S", "Cd", "S", "Cd", "S", "Cd", "S", "Cd", "S", "Cd", "S", "Cd", "S", "Cd", "Cd", "S", "S", "S", "S", "Sc", "Cd", "Cd", "S", "S", "Cd", "Cd", "S", "S", "S", "Sc", "Sc", "Sc", "Sc", "Sc", "Sc", "Sc", "Sc", "Si", "Si", "Si", "Si", "Si", "Si", "Si", "Si", "Sc", "Sc", "Sc", "Sc", "Sc", "Sc", "Sc", "Sc", "Si", "Si", "Si", "Si"], "cartesian_positions_angstrom": [[-1.294, 10.262, -17.01], [-3.38, 6.871, -16.98], [1.834, 8.562, -16.97], [-0.252, 5.179, -16.975], [1.311, 11.11, -16.492], [-0.77, 7.72, -16.499], [0.269, 2.638, -16.493], [2.356, 6.019, -16.478], [-1.308, 10.217, -14.33], [1.824, 8.568, -14.176], [-3.372, 6.89, -14.158], [-0.249, 5.167, -14.165], [1.296, 11.115, -13.947], [0.292, 2.641, -13.949], [-0.786, 7.724, -13.953], [2.342, 6.004, -13.913], [1.495, 8.835, -11.589], [-3.266, 6.746, -11.565], [-0.148, 5.029, -11.483], [2.537, 4.646, -11.38], [-0.531, 7.378, -10.68], [-2.466, 4.448, -10.957], [3.041, 7.36, -10.232], [-1.674, 9.474, -9.433], [-2.192, 4.338, -8.233], [-1.984, 6.948, -7.945], [2.1, 6.677, -7.869], [1.998, 4.151, -7.48], [-0.252, 3.353, -6.652], [0.058, 0.824, -6.601], [0.119, 10.197, -6.623], [0.112, 7.632, -6.568], [0.0, 0.003, -4.214], [0.0, 11.004, -4.214], [0.0, 6.781, -4.214], [0.0, 4.226, -4.214], [2.085, 3.392, -3.01], [-2.085, 7.615, -3.01], [-2.085, 3.392, -3.01], [2.085, 7.615, -3.01], [-2.085, 6.781, -0.602], [-2.085, 4.226, -0.602], [2.085, 6.781, -0.602], [2.085, 4.226, -0.602], [0.0, 10.169, 0.602], [0.0, 7.615, 0.602], [0.0, 3.392, 0.602], [0.0, 0.837, 0.602], [0.0, 6.781, 3.01], [0.0, 4.226, 3.01], [0.0, 0.003, 3.01], [0.0, 11.004, 3.01], [-2.085, 3.392, 4.214], [2.085, 7.615, 4.214], [2.085, 3.392, 4.214], [-2.085, 7.615, 4.214], [2.055, 6.818, 6.62], [2.074, 4.264, 6.587], [-2.051, 6.77, 6.602], [-2.085, 4.221, 6.613], [-0.029, 10.149, 7.715], [0.014, 3.392, 7.772], [-0.016, 7.629, 7.874], [0.021, 0.806, 7.895], [-0.032, 11.027, 10.135], [0.105, 4.337, 10.102], [4.131, 6.739, 10.258], [0.006, 6.89, 10.346], [-1.981, 3.547, 11.216], [2.196, 7.743, 11.378], [-2.228, 6.973, 11.611], [2.128, 3.74, 11.646], [1.153, 1.995, 13.479], [-1.88, 3.642, 13.896], [3.327, 5.419, 13.993], [0.083, 7.138, 14.042], [2.565, 7.795, 14.246], [-2.436, 6.105, 14.302], [0.744, 4.705, 14.366], [-0.228, 9.747, 14.378], [1.199, 1.991, 16.483], [-1.909, 3.689, 16.547], [3.295, 5.384, 16.565], [0.15, 7.091, 16.586], [2.762, 7.926, 17.042], [-2.449, 6.229, 17.048], [0.686, 4.537, 17.064], [-0.348, 9.63, 17.087], [-0.882, 5.384, 18.693], [1.214, 8.78, 18.702], [2.247, 3.692, 18.685], [0.162, 0.305, 18.678], [0.69, 11.317, 19.292], [-1.404, 7.932, 19.286], [-0.354, 2.84, 19.28], [1.726, 6.237, 19.286], [-0.881, 5.387, 21.469], [1.209, 8.778, 21.469], [2.248, 3.692, 21.464], [0.165, 0.307, 21.459], [0.681, 11.318, 22.064], [-1.405, 7.932, 22.053], [-0.355, 2.845, 22.056], [1.736, 6.232, 22.054]]}}], "notes_on_the_results": {"notes": ["in cell 1 the two interfaces together are rich in the semiconductor's anions, as the search could choose among a face's endings and add atoms; a real contact with fewer to draw on could have another barrier", "at electron barriers under 0.18 eV the Fermi level is inside r²SCAN's own conduction band, whose electrons may hold the barrier up", "in its cell the two crystals have mixed, so the interface isn't abrupt: the barrier there is that of the mixed layer found, and not of the contact's own crystal and face, and the interface energy includes the heat of that reaction, as far as this thin cell and short search let it go", "the search could add or remove atoms at the chemical potentials given, as if from a reservoir, and the interface energy includes what that gained; had the two crystals been their only source, with pure elements left over, the same cells would give −0.06 J/m², or less if those elements reacted in turn", "the calculated gap is 0.2 to 0.4 eV narrower than the measured one"]}, "run_times": ["structure search with the learned potential PET-MAD, 2 runs (102 to 104 atoms): 711 to 854 s each on 16 vCPUs (AMD EPYC).", "r²SCAN relaxation in our DFT code (104 atoms): 114 s on 16 vCPUs (AMD EPYC).", "r²SCAN single point in our DFT code (104 atoms): 489 s on 16 vCPUs (AMD EPYC)."]}